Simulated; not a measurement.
{"title": "HCl breaking the Ge–Si back bond of (*Si)₂(*SiCl)GeCl, on Si(100)-(2×1), with one Cl on each dimer atom", "sort": "cleavage of a back bond", "process": "chemical etching, by neutral molecules or atoms in a vacuum, with no ions, light or solvent", "equation": "(*Si)₂(*SiCl)GeCl + HCl(g) → (*Si)(*SiCl)GeCl₂ + *SiH", "notation": "A star marks an atom that is bound to the rest of the solid, a dot a dangling bond, and (g) one molecule or atom in the gas.", "surface": "Si(100)-(2×1), with one Cl on each dimer atom. Ge took the place of the reacting Si atom.", "molecules": ["HCl, hydrogen chloride"], "series": [{"series": "A molecule breaks one of a surface atom's bonds (the proton's relay: none; the surface: Si(100)-(2×1), with one Cl on each dimer atom; the site: 1; the bond: to *Si (a back bond); the atom's end groups: Cl; the atom's bonds to the solid: 3; the reacting element: Ge)", "what_changes": "the etchant", "here": "HCl"}, {"series": "A molecule breaks one of a surface atom's bonds (the etchant: HCl; the proton's relay: none; the surface: Si(100)-(2×1), with one Cl on each dimer atom; the site: 1; the atom's end groups: Cl; the atom's bonds to the solid: 3; the reacting element: Ge; the kind of bond: one to the solid)", "what_changes": "the bond", "here": "to *Si (a back bond)"}, {"series": "A molecule breaks one of a surface atom's bonds (the etchant: HCl; the proton's relay: none; the surface: Si(100)-(2×1), with one Cl on each dimer atom; the site: 1; the bond: to *Si (a back bond); the atom's end groups: Cl; the atom's bonds to the solid: 3)", "what_changes": "the reacting element", "here": "Ge"}, {"series": "A molecule breaks one of a surface atom's bonds (the etchant: HCl; the proton's relay: none; the surface: Si(100)-(2×1), with one Cl on each dimer atom; the site: 1; the atom's end groups at first: Cl; the reacting element: Ge; the kind of bond: one to the solid; the earlier steps' gas: Cl₂)", "what_changes": "the number of earlier steps on that atom, and where an atom has unlike bonds the one that breaks", "here": "0, (*Si)₂(*SiCl)GeCl, bond to *Si (a back bond)"}, {"series": "A molecule breaks one of a surface atom's bonds (the etchant: HX; the proton's relay: none; the surface: Si(100)-(2×1), with one X on each dimer atom; the site: 1; the bond: to *Si (a back bond); the atom's end groups: X; the atom's bonds to the solid: 3; the reacting element: Ge)", "what_changes": "the halogen X", "here": "Cl"}], "method": {"slab": "The slab was cut from the bulk crystal, with 7 atomic layers and an H-capped back. The lowest 2 layers and their H are held. For this record DFT relaxed all but the 32 held atoms of the slab's 80 (GeSi₅₅H₁₆Cl₈), in a periodic cell of 10.87 by 10.87 Å at 90° (1.18 nm²) that is 27.5 Å high.", "dft": "Plane-wave PAW DFT, with a cutoff of 510 eV (around which the plane waves fade out), a 2×2 mesh of k-points shifted from Γ by 0.5 and 0.5 of a step, Gaussian smearing of 0.01 eV and a dipole correction. Each gas is one molecule in a box, at the same cutoff. Structures were converged on r²SCAN+rVV10's own forces, to 0.03 eV/Å unless a doubt says otherwise, by our optimiser, in which a learned potential only chooses the next point. Each energy is then a single point with a search for lower electronic states, magnetic ones included. The values in HSE06-D3(BJ), rev-vdW-DF2, RPBE and ωB97M-V are such single points on r²SCAN+rVV10's structures, and not those methods' own minima or saddles. RPBE has no dispersion term, so can put a state that dispersion binds, as it does a large adsorbed molecule, far too high.", "search": "Paths were searched with the potential PET-MAD (PET-MAD-S 1.6, learned from r²SCAN without spin), with D3(BJ) added. From 2 choices of reacting atoms it relaxed 96 poses with the bonds half made, tried to climb from 2 of them to saddles, and drove the bonds from 10 other starts, and found 3 paths, repeats included. 3 of the lowest paths were then tried in DFT. The record gives one that runs downhill from the gas if there is one, and otherwise the lowest, preferring those without side reactions. Each saddle has a negative curvature in DFT, and was followed down on both sides. A lower path, or another reaction altogether, may exist. Any barrier between the gas and the path's start wasn't searched for in DFT. Beside those counts, a second search from 22 new starts, with another learned potential, offered DFT two further paths. The path that is given came from it. The lowest product was also sought by a second search, from new starts.", "zero_point_terms": "They are harmonic, from the vibrations of 10 atoms at and around the reacting bonds, with all the others held.", "warnings": "The optimiser's points go through the program's interface for dynamics, which can warn of a trajectory's energy whenever the search jumps to an unrelated structure. A real change of electronic state at a given structure shows against its single point, and is then listed as a doubt."}, "known_errors": ["Where 17 saddles from the same search were set against experiments, mostly for small molecules on silicon and metals, r²SCAN+rVV10's energy from the gas was off by 0.38 eV on average (70% of their mean size), and too low in 16. Against seven measured activation energies of eliminations from silanes, halodisilanes and germanes in the gas, r²SCAN+rVV10 with zero-point terms was off by 0.18 eV on average (8%), and missed our mark on the changes between like reactions (0.28 eV off, or about 100% of their mean size). On those molecules ωB97M-V (7%) and CCSD(T) (5%) met our marks. The highest step of one atom's removal didn't predict the measured activation energies of eight whole etches of Si and SiO₂, and missed our mark. Three of those, all by halogens or their atoms, had a stage for which no path to a stable product was found, and the other five were off by 0.8 eV on average (about 80%).", "In a random 44 steps with a whole barrier, a harder search from another seed moved that by a mean 0.04 eV (3%), and lowered no highest saddle by over 0.05 eV, but in two it found only a barrier 0.3 or 0.5 eV (5 or 48%) higher. Of eight with a partial or stray path, it lowered one by 1.05 eV (75% of those barriers' mean). Of 11 with no barrier, it gave a saddle in one. ", "Energies are electronic ones, extrapolated to no smearing, with no zero-point, thermal or entropy terms and no spin–orbit coupling. They hold for this slab and coverage, and the slab's size wasn't varied for this case."], "doubts": ["Some of these results are doubtful; see the notes after them."], "reacting_bonds": {"mechanism_searched": "The reacting Ge atom gains Cl, and the Si atom from which it parts gains H.", "site_and_mechanism": "directly", "bonds_to_form": ["Ge49–Cl81", "Si41–H82"], "bonds_to_break": ["Cl81–H82", "Ge49–Si41"]}, "outcome": "One saddle was found on the path.", "values": [{"quantity": "barrier", "definition": "The energy of the saddle less that of the adsorbed complex. The path itself starts 0.33 eV above the latter, and no barrier between those two was calculated.", "eV": {"r²SCAN+rVV10": 1.71, "HSE06-D3(BJ)": 1.77, "rev-vdW-DF2": 1.58, "RPBE": 2.24, "ωB97M-V": 1.9}, "agreement": "The slab's 4 methods with dispersion span 0.32 eV, or 19% of r²SCAN+rVV10's value.", "zero_point_term_to_add_eV": {"r²SCAN+rVV10": -0.06}}, {"quantity": "saddle's energy from the gas", "definition": "The energy of the saddle less that of the reactants apart. It's negative where the saddle lies below the gas's level.", "eV": {"r²SCAN+rVV10": 1.53, "HSE06-D3(BJ)": 1.59, "rev-vdW-DF2": 1.42, "RPBE": 2.29, "ωB97M-V": 1.73}, "agreement": "The slab's 4 methods with dispersion agree on the sign, and span 0.31 eV, or 20% of r²SCAN+rVV10's value. RPBE, without dispersion, has the same sign as r²SCAN+rVV10.", "zero_point_term_to_add_eV": {"r²SCAN+rVV10": -0.04}}, {"quantity": "reverse barrier", "definition": "The energy of the saddle less that of the path's end.", "eV": {"r²SCAN+rVV10": 1.11, "HSE06-D3(BJ)": 1.08, "rev-vdW-DF2": 0.99, "RPBE": 1.08, "ωB97M-V": 1.36}, "agreement": "The slab's 4 methods with dispersion span 0.37 eV, or 33% of r²SCAN+rVV10's value.", "zero_point_term_to_add_eV": {"r²SCAN+rVV10": -0.09}}, {"quantity": "largest rise", "definition": "Each method's own largest rise from one state to a later one, between the reactants and the products, among the states that it calculated. In r²SCAN+rVV10 it's from the adsorbed complex to the saddle.", "eV": {"r²SCAN+rVV10": 1.71, "HSE06-D3(BJ)": 1.77, "rev-vdW-DF2": 1.58, "RPBE": 2.29, "ωB97M-V": 1.9}, "agreement": "The slab's 4 methods with dispersion span 0.32 eV, or 19% of r²SCAN+rVV10's value.", "zero_point_term_to_add_eV": {"r²SCAN+rVV10": -0.06}}, {"quantity": "adsorption energy", "definition": "The energy of the adsorbed complex less that of the reactants apart. It's negative where the gas binds, before it reacts. Only places near the reacting sites were searched.", "eV": {"r²SCAN+rVV10": -0.18, "HSE06-D3(BJ)": -0.18, "rev-vdW-DF2": -0.16, "RPBE": 0.05, "ωB97M-V": -0.17}, "agreement": "The slab's 4 methods with dispersion agree on the sign, and span 0.02 eV, or 11% of r²SCAN+rVV10's value. RPBE, without dispersion, has the opposite sign to r²SCAN+rVV10.", "zero_point_term_to_add_eV": {"r²SCAN+rVV10": 0.03}}, {"quantity": "reaction energy", "definition": "The energy of the path's end less that of the reactants apart. It's negative where the step releases energy. The product is the minimum in which this path ends, and may not be the lowest.", "eV": {"r²SCAN+rVV10": 0.42, "HSE06-D3(BJ)": 0.51, "rev-vdW-DF2": 0.43, "RPBE": 1.21, "ωB97M-V": 0.37}, "agreement": "The slab's 4 methods with dispersion agree on the sign, and span 0.14 eV, or 33% of r²SCAN+rVV10's value. RPBE, without dispersion, has the same sign as r²SCAN+rVV10.", "zero_point_term_to_add_eV": {"r²SCAN+rVV10": 0.06}}], "rate_constants": {"about": "log₁₀ of rates in s⁻¹ over one saddle at one site, by harmonic transition-state theory. Each takes its method's energies, and r²SCAN+rVV10's quantum vibrations of the atoms that the zero-point terms cover, with those under 50 cm⁻¹ raised to that. The spread is that of the methods with dispersion. It isn't the whole error, since tunnelling, other paths, anharmonic motion and the other atoms' entropy are left out. None is given where a barrier is too low for the theory, or from a molecule that the method binds by under 3kT. They haven't been checked against measurements, and aren't rates of growth or etching.", "tables": [{"of": "From the gas over the saddle. It's for a free site and an ideal gas at 1 Torr, and holds while adsorbed molecules mostly desorb again. None is given where they would mostly fill the site.", "rates": [{"celsius": 25, "log10_per_second": {"r²SCAN+rVV10": -22.6, "HSE06-D3(BJ)": -23.5, "rev-vdW-DF2": -20.6, "RPBE": -35.5, "ωB97M-V": -25.9}, "spread_in_decades": 5.3}, {"celsius": 250, "log10_per_second": {"r²SCAN+rVV10": -11.7, "HSE06-D3(BJ)": -12.3, "rev-vdW-DF2": -10.6, "RPBE": -19.0, "ωB97M-V": -13.6}, "spread_in_decades": 3.0}, {"celsius": 600, "log10_per_second": {"r²SCAN+rVV10": -5.8, "HSE06-D3(BJ)": -6.1, "rev-vdW-DF2": -5.1, "RPBE": -10.2, "ωB97M-V": -6.9}, "spread_in_decades": 1.8}]}, {"of": "From the adsorbed complex over the saddle. The molecule can desorb instead, so this doesn't rank gases by how readily they react.", "rates": [{"celsius": 25, "log10_per_second": {"r²SCAN+rVV10": -16.4, "HSE06-D3(BJ)": -17.4, "rev-vdW-DF2": -14.1, "RPBE": null, "ωB97M-V": -19.5}, "spread_in_decades": 5.4}, {"celsius": 250, "log10_per_second": {"r²SCAN+rVV10": -4.5, "HSE06-D3(BJ)": -5.1, "rev-vdW-DF2": null, "RPBE": null, "ωB97M-V": -6.3}}]}, {"of": "Backwards from the path's end over the saddle.", "rates": [{"celsius": 25, "log10_per_second": {"r²SCAN+rVV10": -4.4, "HSE06-D3(BJ)": -3.9, "rev-vdW-DF2": -2.4, "RPBE": -3.9, "ωB97M-V": -8.6}, "spread_in_decades": 6.2}, {"celsius": 250, "log10_per_second": {"r²SCAN+rVV10": 3.2, "HSE06-D3(BJ)": 3.5, "rev-vdW-DF2": 4.3, "RPBE": 3.5, "ωB97M-V": 0.8}, "spread_in_decades": 3.5}, {"celsius": 600, "log10_per_second": {"r²SCAN+rVV10": 7.3, "HSE06-D3(BJ)": 7.4, "rev-vdW-DF2": 8.0, "RPBE": 7.4, "ωB97M-V": 5.8}, "spread_in_decades": 2.2}]}]}, "notes": ["Where two minima follow each other on the path, the saddle between them wasn't located. They can differ in conformation or in bonding.", "A separate search over sites and conformers found no product of this equation alone that lies more than 0.05 eV below this path's."], "states": {"about": "All of these are r²SCAN+rVV10's, unless a key names another method. An atom's number is its place in the cell, and a bonded neighbour is any atom within about 1.3 times the sum of the covalent radii, which at a saddle can be a mere contact. Energies count from the surface before the step, with any arriving gas far away. An imaginary wavenumber is from DFT's curvature along a direction that the optimiser's model gave, so its size is a lower limit. Stiff vibrations are the harmonic ones above 1300 cm⁻¹, of the atoms around the reacting bonds alone. Bader's charges are left out where their basins were doubtful, and on a slab with covalent bonds between like atoms, where their signs can mislead. Löwdin's are on another scale, and are too positive by the electrons that their orbitals miss, as their mean shows. A slab's gap and edges are those of the whole thin slab at its k-points, surface states and underside included, so they aren't the material's own. Those points omit Γ, so they can overstate even the slab's gap, and serve only to compare states. Where a molecule has no bound empty level, its LUMO is a state of its box. The dipole is the whole cell's, and is positive where its positive end is on top.", "in_order": [{"state": "the surface before the step", "is": "a minimum", "lengths_Å": {"Ge49–Si41": 2.4}, "bonded_neighbours_Å": {"Si41": "Si50 2.35, Si37 2.35, Si34 2.37, Ge49 2.40", "Ge49": "Cl73 2.16, Si48 2.40, Si41 2.40, Si52 2.46"}, "loewdin_charges_e": {"Si41": 0.02, "Ge49": 0.25, "mean of all atoms": 0.04}, "gap_eV": {"r²SCAN+rVV10": 1.51, "HSE06-D3(BJ)": 1.95}, "band_edges_from_the_vacuum_eV": {"r²SCAN+rVV10": {"highest_filled": -6.27, "lowest_empty": -4.77}, "HSE06-D3(BJ)": {"highest_filled": -6.61, "lowest_empty": -4.65}}, "dipole_e_Å": -0.71}, {"state": "the arriving gas", "is": "a molecule of HCl", "lengths_Å": {"Cl81–H82": 1.28}, "stiff_vibrations_per_cm": [2972], "bonded_neighbours_Å": {"Cl81": "H82 1.28", "H82": "Cl81 1.28"}, "loewdin_charges_e": {"Cl81": -0.19, "H82": 0.28, "mean of all atoms": 0.05}, "homo_lumo_gap_eV": {"r²SCAN+rVV10": 7.77, "HSE06-D3(BJ)": 8.29}}, {"state": "the adsorbed complex", "is": "a minimum off the path, the lowest that was found with the gas whole, which may lie at another site", "energy_eV": -0.18, "lengths_Å": {"Cl81–H82": 1.28, "H82–Cl73": 2.52, "Cl81–Cl77": 3.69}, "stiff_vibrations_per_cm": [2881], "bonded_neighbours_Å": {"Cl73": "Ge49 2.18", "Cl77": "Si53 2.05", "Cl81": "H82 1.28", "H82": "Cl81 1.28"}, "loewdin_charges_e": {"Cl73": -0.23, "Cl77": -0.18, "Cl81": -0.2, "H82": 0.26, "mean of all atoms": 0.04}, "gap_eV": {"r²SCAN+rVV10": 1.51, "HSE06-D3(BJ)": 1.95}, "dipole_e_Å": -0.9}, {"state": "the path's start", "is": "a minimum", "energy_eV": 0.15, "lengths_Å": {"Ge49–Cl81": 3.79, "Si41–H82": 3.34, "Cl81–H82": 1.32, "Ge49–Si41": 2.4}}, {"state": "the saddle", "is": "a saddle", "energy_eV": 1.53, "lengths_Å": {"Ge49–Cl81": 3.01, "Si41–H82": 1.68, "Cl81–H82": 1.83, "Ge49–Si41": 2.77}, "angles_deg": {"H82–Cl81–Ge49": 35, "Si41–Ge49–Cl81": 71, "Cl81–H82–Si41": 145, "Ge49–Si41–H82": 41}, "imaginary_wavenumber_per_cm": 486, "bonded_neighbours_Å": {"Si41": "H82 1.68, Si50 2.34, Si37 2.35, Si34 2.38, Ge49 2.77", "Ge49": "H82 1.85, Cl73 2.15, Si48 2.41, Si52 2.43, Si41 2.77", "Cl81": "Si54 2.68", "H82": "Si41 1.68, Ge49 1.85"}, "loewdin_charges_e": {"Si41": 0.11, "Ge49": 0.39, "Cl81": -0.39, "H82": 0.07, "mean of all atoms": 0.04}, "gap_eV": {"r²SCAN+rVV10": 1.45, "HSE06-D3(BJ)": 1.9}, "dipole_e_Å": -0.76, "other_bonds_since_the_reactants": "Si54–Cl81 formed"}, {"state": "intermediate 1", "is": "a minimum", "energy_eV": 1.29, "lengths_Å": {"Ge49–Cl81": 3.0, "Si41–H82": 1.59, "Cl81–H82": 2.57, "Ge49–Si41": 3.17}, "other_bonds_since_the_reactants": "Ge49–H82 and Si54–Cl81 formed"}, {"state": "the path's end", "is": "a minimum", "energy_eV": 0.42, "lengths_Å": {"Ge49–Cl81": 2.17, "Si41–H82": 1.49, "Cl81–H82": 2.67, "Ge49–Si41": 3.53}, "stiff_vibrations_per_cm": [2164], "bonded_neighbours_Å": {"Si41": "H82 1.49, Si34 2.34, Si37 2.34, Si50 2.36", "Ge49": "Cl81 2.17, Cl73 2.19, Si52 2.46, Si48 2.48", "Cl81": "Ge49 2.17", "H82": "Si41 1.49"}, "loewdin_charges_e": {"Si41": 0.15, "Ge49": 0.49, "Cl81": -0.22, "H82": -0.09, "mean of all atoms": 0.04}, "gap_eV": {"r²SCAN+rVV10": 1.59, "HSE06-D3(BJ)": 2.04}, "dipole_e_Å": -0.76}]}, "structures": {"about": "Positions in Å of the reacting groups and the atoms that hold them, with the vacuum along +z. The minima and saddles are r²SCAN+rVV10's. The slab is periodic in its plane, so two bonded atoms may be printed a cell apart.", "the path's start": "Si34 2.71 8.17 12.55; Si37 5.41 5.47 12.27; Si41 4.17 6.78 13.83; Si48 1.39 4.00 13.68; Ge49 3.27 4.83 14.91; Si50 6.05 7.63 14.99; Si52 5.02 3.13 14.90; Si54 -0.60 8.68 14.97; Cl73 2.76 5.01 17.06; Cl81 2.74 8.24 16.47; H82 2.67 6.97 16.81", "the saddle": "Si34 2.69 8.19 12.49; Si37 5.43 5.39 12.25; Si41 4.22 6.81 13.69; Si48 1.39 3.96 13.73; Ge49 3.29 4.59 15.07; Si50 5.99 7.68 14.96; Si52 5.15 3.05 14.89; Si54 -0.53 8.71 15.05; Cl73 3.08 4.77 17.20; Cl81 1.38 6.88 15.45; H82 3.00 6.40 14.77", "the path's end": "Si34 2.72 8.23 12.39; Si37 5.45 5.46 12.21; Si41 4.17 6.84 13.59; Si48 1.38 3.91 13.89; Ge49 3.05 4.25 15.69; Si50 5.92 7.66 14.94; Si52 5.10 3.07 15.01; Si54 -0.50 8.62 14.90; Cl73 2.65 2.89 17.36; Cl81 2.99 6.11 16.80; H82 3.21 5.86 14.15"}, "notes_on_the_results": {"doubts": ["Another proposed path, which might be lower, came to nothing in DFT. A fragment took another site first."]}, "run_times": ["r²SCAN+rVV10 relaxation, with the learned potential PET-MAD choosing the steps, 6 runs (80 to 82 atoms): 43 to 105 s each on 16 vCPUs (AMD EPYC, AMD EPYC 9755, Intel Xeon, Intel Xeon 6975P-C).", "r²SCAN+rVV10 single point, with a search for lower electronic states, 10 runs (80 to 82 atoms): 78 to 156 s each on 16 vCPUs (AMD EPYC, Intel Xeon).", "search for the step's paths with the learned potential PET-MAD and D3(BJ) (82 atoms): 2,819 s on 16 vCPUs (AMD EPYC).", "starts for a second search with the learned potential PET-MAD and D3(BJ) (82 atoms): 197 s on 8 vCPUs (AMD EPYC).", "searches for saddles and their ends with a learned potential, and not DFT (82 atoms): 52 s on one shared H100.", "single points on a second search's paths with the learned potential PET-MAD and D3(BJ) (82 atoms): 55 s on 4 vCPUs (AMD EPYC).", "r²SCAN+rVV10 relaxation of a molecule in the DFT code, with the learned potential PET-MAD choosing the steps (2 atoms): 11 s on 8 vCPUs (AMD EPYC).", "r²SCAN+rVV10 single point of a molecule in the DFT code, with a search for lower electronic states (2 atoms): 14 s on 8 vCPUs (AMD EPYC).", "r²SCAN+rVV10 search for saddles and their ends in the DFT code, with the learned potential PET-MAD choosing the steps (82 atoms): 2,595 s on 16 vCPUs (Intel Xeon 6975P-C).", "search for the lowest product with the learned potential PET-MAD and D3(BJ) (82 atoms): 242 s on 16 vCPUs (AMD EPYC).", "first guesses at the step's saddles with the learned potential PET-MAD and D3(BJ) (82 atoms): 336 s on 16 vCPUs (AMD EPYC).", "relaxations with a learned potential, and not DFT (82 atoms): 38 s on one shared H100.", "checks of the proposed structures with the learned potential PET-MAD and D3(BJ) (82 atoms): 19 s on 8 vCPUs (AMD EPYC).", "rev-vdW-DF2 single point of a molecule in the DFT code, with a search for lower electronic states (2 atoms): 8 s on 8 vCPUs (AMD EPYC).", "RPBE single point of a molecule in the DFT code, with a search for lower electronic states (2 atoms): 5 s on 8 vCPUs (AMD EPYC).", "HSE06-D3(BJ) single point of a molecule in the DFT code, with a search for lower electronic states (2 atoms): 11 s on 8 vCPUs (AMD EPYC).", "ωB97M-V single point of a molecule in the DFT code, with a search for lower electronic states (2 atoms): 29 s on 8 vCPUs (AMD EPYC).", "rev-vdW-DF2 single point, with a search for lower electronic states (80 atoms): 56 s on 16 vCPUs (Intel Xeon).", "RPBE single point, with a search for lower electronic states (80 atoms): 60 s on 16 vCPUs (AMD EPYC).", "HSE06-D3(BJ) single point, with a search for lower electronic states (80 atoms): 14 s on one H200.", "ωB97M-V single point, with a search for lower electronic states (80 atoms): 38 s on one H200.", "rev-vdW-DF2 single points on 3 structures in the DFT code, with a search for lower electronic states (82 atoms): 255 s on 16 vCPUs (Intel Xeon).", "RPBE single points on 3 structures in the DFT code, with a search for lower electronic states (82 atoms): 454 s on 16 vCPUs (Intel Xeon).", "HSE06-D3(BJ) single points on 3 structures in the DFT code, with a search for lower electronic states (82 atoms): 1,316 s on 16 vCPUs (Intel Xeon).", "ωB97M-V single points on 3 structures in the DFT code, with a search for lower electronic states (82 atoms): 3,543 s on 16 vCPUs (Intel Xeon).", "r²SCAN+rVV10 force constants by finite differences in the DFT code, 4 runs (80 to 82 atoms): 387 to 670 s each on 16 vCPUs (AMD EPYC, Intel Xeon).", "r²SCAN+rVV10 force constants by finite differences in the DFT code (2 atoms): 21 s on 8 vCPUs (AMD EPYC)."]}